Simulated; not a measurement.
{"molecule": "SiH3(OiPr)", "what": "The cross section and rate for the ionisation of isopropoxysilane by electrons, with its polarisability, in the gas", "formula": "C3H10OSi", "ligands": {"OiPr": "isopropoxo"}, "about": "Each species is calculated as one molecule in vacuum, in its lowest form found. Molecules are chosen to fill series, and some have never been made.", "series": ["The ions of MH3(OiPr), in the gas", "The ions of Si(OiPr)X3, in the gas", "The ions of SiH3X, in the gas"], "method": {"structure": "The lowest form found of the neutral, a singlet, from starts that the learned potential OrbMol-v2 proposed. It was relaxed in ωB97X-D3(BJ), in PySCF.", "cross_section": "The binary-encounter-Bethe (BEB) model of Kim and Rudd (Phys. Rev. A 50, 3954), a formula with no fitted constant, on the binding and kinetic energies of Hartree–Fock orbitals from PySCF 2.15.1. Those are in def2-TZVP. The level with the largest share (95%) of the orbital that ωB97X-D3(BJ)'s ion lacks is moved to ωB97M-V's vertical ionisation energy, as is any that lies above that, and the others keep Hartree–Fock's energies, which are often too deep. The rates depend strongly on those levels, so they're rougher than the peak. It's the total over all the ions that a collision gives, but leaves out excitation followed by autoionisation. Orbitals of like energies are listed together. Atoms beyond Ne have that basis uncontracted, and SBKJC core potentials, after Huo and Kim (Chem. Phys. Lett. 319, 576). Ionisation from those cores is left out.", "on_G₀W₀'s_levels": "The same sum, on ωB97X-D3(BJ)'s orbitals in that basis, with their binding energies from PySCF's G₀W₀ (density-fitted, by analytic continuation), and with no level moved. Each estimates a band of the photoelectron spectrum, without spin–orbit coupling, though beyond about 20 eV a real band often breaks up into satellites. Levels that DFT puts deeper than 40 eV only keep DFT's energies, and are marked so. A level's make-up is Löwdin's, in the free atoms' orbitals.", "dipole_and_polarisability": "ωB97M-V without its VV10 term, in PySCF, with all electrons in x2c-TZVPPall and diffuse functions. The polarisability is the electronic part alone, from the dipole in small static fields."}, "checks_against_measurements": ["On 13 measured peak cross sections of main-group molecules (etchants, CO2 and halides of Si, Ga, Ge and Sn), BEB on Hartree–Fock's levels is off by a mean of 1.54 Å² (20.6%), and it misses the limits that were set beforehand (20% in values, 50% in their differences, and 85% of those with the right sign). Its mean signed error is -9.8%, and its largest is 3.71 Å². Its differences between related molecules are 38% off, and 10 of the 11 that are clearly not zero have the right sign. On those 13, BEB on G₀W₀'s levels is off by 22.7%, and misses the limits too. On 7 more (alcohols, oxides of nitrogen and C2H2), which are too few to judge, the two are off by 12.5% and 20.6%, or 16.1% and 19.5% with a rough value for SiMe4.", "The rates, and the cross sections away from the peak, aren't checked.", "On 240 measured photoelectron bands up to 20 eV, of 50 small closed-shell molecules with no metal (matched in order), G₀W₀ is off by a mean of 0.24 eV (1.6%) and at most 1.0 eV, which passes the limit of 3% that was set beforehand. On 58 measured first bands of closed shells, many with heavy atoms, G₀W₀ is off by a mean of 0.15 eV (1.3%) and at most 0.5 eV, which passes the limit of 3% that was set beforehand. Radicals' aren't checked.", "On 16 measured polarisabilities (of hydrides, halides, three metallocenes and OsO4), ωB97M-V is off by a mean of 0.31 Å³ (3.6%), which passes the limit of 6% that was set beforehand, as do its trends. It had no case like this one, so this counts as unchecked."], "vertical_ionisation_energy_eV": {"ωB97M-V": 10.25, "PBE0-D3(BJ)": 9.99, "r²SCAN-D4": 9.8, "B2GP-PLYP-D3(BJ)": 10.38, "CCSD(T)": 10.44}, "Hartree–Fock_orbitals_[binding_eV,kinetic_eV,electrons]": [[11.7, 42.9, 2, "moved to the ionisation energy"], [12.4, 39.0, 2], [12.9, 22.5, 2], [13.3, 25.3, 2], [14.1, 32.4, 2], [14.5, 33.9, 2], [14.8, 27.6, 2], [15.0, 36.7, 2], [16.7, 34.4, 4], [17.3, 24.3, 2], [20.0, 26.5, 2], [22.0, 38.4, 2], [25.5, 35.1, 2], [28.5, 39.6, 2], [36.7, 67.6, 2], [306.0, 436.0, 6], [559.1, 794.4, 2]], "BEB_cross_section_Å²": {"12 eV": 0.184, "15 eV": 1.08, "20 eV": 3.91, "30 eV": 8.41, "50 eV": 12.2, "70 eV": 13.1, "100 eV": 12.8, "200 eV": 10.3, "500 eV": 6.02, "1000 eV": 3.65}, "its_peak": {"eV": 76, "Å²": 13.1}, "BEB_rate_coefficient_for_Maxwellian_electrons_m³_per_s": {"kT = 2 eV": {"value": 1.7e-16, "with_the_methods'_highest_and_lowest_ionisation_energies": [1.6e-16, 2e-16]}, "kT = 3 eV": {"value": 1.7e-15, "with_the_methods'_highest_and_lowest_ionisation_energies": [1.7e-15, 1.9e-15]}, "kT = 5 eV": {"value": 1.4e-14, "with_the_methods'_highest_and_lowest_ionisation_energies": [1.3e-14, 1.4e-14]}, "kT = 10 eV": {"value": 8.1e-14, "with_the_methods'_highest_and_lowest_ionisation_energies": [8.1e-14, 8.3e-14]}}, "on_G₀W₀'s_levels": {"G₀W₀_levels_[binding_eV,kinetic_eV,electrons,make-up]": [[10.7, 49.2, 2, "55% O 2p, 24% H 1s"], [11.5, 45.5, 2, "44% O 2p, 30% H 1s"], [12.4, 22.6, 2, "53% H 1s, 22% Si 3p"], [12.7, 24.6, 2, "40% H 1s, 33% C 2p"], [13.2, 31.6, 2, "40% C 2p, 36% H 1s"], [13.8, 34.5, 4, "36% C 2p, 30% H 1s"], [14.0, 28.0, 2, "59% C 2p, 37% H 1s"], [15.3, 33.8, 2, "51% C 2p, 23% O 2p"], [15.7, 32.8, 2, "54% C 2p, 20% H 1s"], [16.2, 25.0, 2, "34% C 2p, 33% H 1s"], [18.4, 25.6, 2, "29% H 1s, 26% C 2p"], [19.9, 38.5, 2, "26% H 1s, 24% C 2s"], [22.7, 36.0, 2, "48% C 2s, 32% H 1s"], [24.9, 40.9, 2, "53% C 2s, 21% H 1s"], [31.2, 67.2, 2, "63% O 2s"], [280.0, 435.5, 6, "99% C 1s", "DFT's"], [522.7, 793.8, 2, "100% O 1s", "DFT's"]], "BEB_cross_section_Å²": {"12 eV": 0.155, "15 eV": 1.42, "20 eV": 4.7, "30 eV": 9.63, "50 eV": 13.6, "70 eV": 14.4, "100 eV": 14.1, "200 eV": 11.1, "500 eV": 6.5, "1000 eV": 3.93}, "its_peak": {"eV": 74, "Å²": 14.5}, "BEB_rate_coefficient_for_Maxwellian_electrons_m³_per_s": {"kT = 2 eV": 2e-16, "kT = 3 eV": 2.1e-15, "kT = 5 eV": 1.6e-14, "kT = 10 eV": 9.3e-14}, "agreement": "Its first level, at 10.66 eV, is 4% above ωB97M-V's vertical ionisation energy. Its peak is 10% above that on Hartree–Fock's levels, and its rate at kT = 3 eV is 20% above theirs."}, "in_ωB97M-V": {"dipole_moment_D": 1.27, "mean_polarisability_Å³": 10.4}, "atoms_in_ωB97X-D3(BJ)_Å": "Si 0.000 0.000 0.000; H -0.918 0.700 0.943; H -0.200 -1.466 0.183; H -0.312 0.377 -1.398; C 3.056 1.452 1.846; C 2.163 0.253 1.565; C 2.925 -1.067 1.582; O 1.558 0.441 0.279; H 3.843 1.522 1.078; H 2.470 2.383 1.826; H 3.536 1.360 2.833; H 1.367 0.217 2.336; H 2.253 -1.911 1.364; H 3.387 -1.239 2.567; H 3.720 -1.051 0.819", "run_times": ["ωB97X-D3(BJ) relaxations of a neutral species, with its vibrations, and its single points in four functionals and with spin–orbit coupling, and its ions at that structure, its Hartree–Fock orbitals and its dipole in small fields, in PySCF (15 atoms): 549 s on 4 vCPUs (AMD EPYC).", "ωB97X-D3(BJ) single points of a neutral and its cation, with the neutral's Hartree–Fock orbitals and G0W0 levels, in PySCF (15 atoms): 46 s on 4 vCPUs (Intel Xeon)."]}